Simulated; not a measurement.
{"material": "amorphous SiO₂/largely crystalline HfO₂ with an oxide layer of 50% Ac and 50% Hg", "family": "dipole layers between amorphous silica and largely crystalline hafnia", "design": {"dopant": "Hg", "codopant": "Ac", "share": 50}, "added_cations_1e14_per_cm2": {"Ac": 3.63, "Hg": 3.63}, "method": "Learned potentials made this structure. NEP89 quenched the two films, and PET-MAD relaxed them, and then, with every mass set to 25 u, melted the middle of the stack at 5000 K, held it at 3200 K for 4.5 ps, cooled it to 1400 K in 9 ps and then to 100 K, and relaxed it. r²SCAN at 500 eV (PAW, Γ point, dipole correction) then relaxed it for up to 12 steps, towards 0.12 eV/Å. Atoms tagged 0 stayed where the potentials put them, and those tagged 2 moved as one body. The undoped stacks' and crystalline oxides' values were calculated beforehand in the DFT code, with the same PAW files. A threshold shift is the vacuum step of a blank, which is the same stack with a layer of HfO₂, less this stack's.", "check_against_measurements": "This method missed its check: for six elements, differences between mean shifts were 0.32 V off, where 0.25 was allowed and predicting no change gives 0.44. That supports a large change's direction, and not its size. The other quantities are unchecked. No measured shift was compared for Ac. No measured shift was compared for Hg.", "limits": "There is no silicon channel, gate metal or fixed charge, and the layer was put at the interface by hand. The potentials have no explicit long-range electrostatics. PET-MAD's energies favour large dipoles more than r²SCAN's do, so it probably exaggerates differences between layers. The slab's free faces can set its gap. The melt's height is fixed by an assumed volume for each oxide, which the added thickness mostly repeats.", "note": "This is one small glass. Its step scatters from glass to glass by 0.6 to 1.2 V, depending on the layer, so only the mean of many is a prediction. A state's shares are as the DFT code divides it among the atoms, and another division would give other shares.", "zero_of_the_shifts": "The blank only adds HfO₂ to HfO₂, which should shift nothing, yet its vacuum step lies 0.26 ± 0.05 V from that of the stack with no layer, for an unknown cause. So the zero of these shifts is unsure by about that much, and those from the blank were mostly more negative than the measured ones.", "left_out_of_the_mean_because": "the gap was under 0.2 eV", "r2SCAN": {"vacuum_step_hafnia_less_silica_eV": -0.253, "slab_gap_eV": 0.004, "highest_filled_state_shares": {"O": 0.67, "Si": 0.02, "Hf": 0.01, "Hg": 0.29, "Ac": 0.01}, "lowest_empty_state_shares": {"O": 0.95, "Si": 0.0, "Hf": 0.04, "Hg": 0.0, "Ac": 0.01}, "threshold_shift_V": -1.569, "largest_force_left_eV_per_angstrom": 0.06, "dopants": {"Ac": {"effective_coordination_number": 5.53, "oxygen_bond_angstrom": 2.525, "share_of_its_oxygens_on_Si": 0.26, "share_of_its_oxygens_on_Hf": 0.74}, "Hg": {"effective_coordination_number": 3.97, "oxygen_bond_angstrom": 2.353, "share_of_its_oxygens_on_Si": 0.93, "share_of_its_oxygens_on_Hf": 0.07}}, "Si_O_Si_bridges": 42, "oxygens_on_one_Si": 12, "O_O_bonds": 0}, "structure_from_the_learned_potentials": {"cell_angstrom": [10.5, 10.5, 29.0], "elements": "O O Si O O O O O O Si Si Si Si O O Si O Si O O O Si Si O O Si O O Si O O O O Si O Si Si O O Si O O O O O O O O Si O O O Si O O O O Si Si Si Si O Si Si O O O O O Si O O Hf O O Hf O Hf Hf O O O Hf Hf O O Hf O Hf O Hf O O O Hf O Hf O O O O O Hf O O O O O O O O O O O O O O O O Hf O O Hf Hf O O O Hf O O Hf Hf O O O Hf O O Hf Hf O Hf Hf Hf O Hg Ac O O O O O Hg O O O Hg Ac Hg O Ac Ac", "tags": "110010010100100011101110111010101001111001101001011001010110000100111010212121212121211122222212111112212222111211112111111211222211222212212122111111111111111111", "positions_angstrom": [[9.47, 2.185, 9.672], [4.281, 8.552, 9.676], [0.344, 5.976, 5.976], [9.718, 9.804, 5.165], [5.645, 5.259, 10.038], [4.152, 6.838, 7.663], [7.251, 0.693, 5.049], [10.438, 8.192, 11.753], [0.529, 8.757, 7.283], [7.055, 10.492, 11.088], [0.458, 9.596, 8.656], [3.5, 6.407, 6.236], [0.971, 1.814, 15.071], [6.832, 5.11, 6.526], [0.654, 3.058, 7.708], [5.507, 4.121, 6.395], [6.999, 10.488, 9.482], [9.716, 9.54, 11.213], [7.9, 5.812, 8.814], [6.113, 8.684, 7.669], [1.675, 2.477, 9.93], [5.509, 3.709, 9.519], [6.244, 4.067, 14.576], [4.323, 5.068, 5.779], [0.18, 0.284, 11.744], [1.648, 0.298, 12.525], [4.792, 7.511, 12.251], [5.189, 3.599, 7.903], [0.438, 2.098, 8.995], [5.562, 2.706, 5.523], [0.209, 2.846, 14.02], [8.28, 10.356, 7.252], [8.218, 9.559, 11.766], [6.818, 10.139, 7.936], [4.544, 0.043, 5.133], [2.822, 2.728, 11.05], [7.038, 6.142, 10.132], [5.658, 9.854, 11.553], [7.551, 1.455, 11.562], [5.759, 1.071, 5.686], [3.595, 9.379, 7.283], [6.559, 7.685, 10.256], [7.024, 3.166, 9.813], [9.48, 6.137, 6.906], [4.295, 2.964, 10.346], [8.721, 3.647, 7.256], [3.735, 7.748, 5.274], [1.524, 8.874, 9.758], [0.486, 8.895, 5.649], [1.964, 6.72, 11.706], [5.023, 4.271, 15.6], [1.92, 6.02, 6.454], [4.563, 8.34, 8.087], [2.363, 3.968, 11.961], [1.916, 9.595, 5.204], [5.868, 4.602, 13.115], [0.292, 7.362, 5.08], [5.24, 8.355, 10.99], [8.299, 2.669, 10.726], [8.717, 0.44, 5.781], [3.476, 9.358, 5.655], [0.119, 4.393, 5.498], [10.071, 3.192, 6.492], [1.543, 8.19, 11.281], [9.642, 1.796, 5.779], [0.574, 0.648, 8.279], [2.26, 2.528, 15.727], [2.722, 1.353, 11.945], [8.096, 5.939, 11.335], [8.234, 5.179, 7.393], [9.616, 9.496, 9.59], [5.866, 0.78, 7.282], [6.632, 5.955, 22.424], [5.968, 10.411, 15.858], [4.884, 7.068, 22.133], [3.533, 7.15, 18.192], [6.631, 4.582, 23.896], [4.886, 4.387, 19.678], [1.385, 3.291, 23.524], [3.232, 0.529, 20.394], [3.134, 4.582, 23.895], [6.52, 0.599, 20.284], [8.384, 8.542, 23.52], [2.932, 1.685, 18.803], [1.386, 9.797, 21.938], [1.442, 0.328, 18.262], [8.344, 4.443, 19.641], [9.007, 3.008, 18.512], [3.132, 5.955, 22.422], [3.133, 9.832, 23.896], [10.134, 0.708, 22.42], [10.133, 4.585, 23.897], [3.134, 2.141, 23.951], [6.634, 7.391, 23.949], [10.184, 1.429, 18.202], [1.385, 4.546, 21.94], [8.337, 6.384, 16.057], [10.233, 5.342, 20.179], [3.12, 5.861, 20.219], [6.919, 7.395, 14.834], [4.167, 3.174, 17.854], [8.382, 4.546, 21.941], [8.384, 3.291, 23.524], [3.3, 8.435, 19.701], [10.134, 2.143, 23.948], [3.133, 7.391, 23.947], [4.884, 1.82, 22.134], [10.134, 7.394, 23.948], [6.538, 3.368, 19.398], [10.368, 1.383, 16.154], [8.921, 8.183, 19.35], [8.382, 9.796, 21.936], [7.523, 7.955, 17.054], [9.982, 0.462, 20.202], [1.647, 7.83, 17.552], [3.188, 3.261, 20.167], [8.383, 7.071, 22.133], [5.307, 8.455, 18.132], [6.747, 5.747, 20.339], [5.791, 8.573, 16.123], [6.556, 8.608, 20.251], [8.4, 0.377, 18.052], [3.167, 4.215, 16.272], [6.633, 0.706, 22.424], [6.692, 2.47, 14.696], [2.315, 5.434, 14.768], [10.133, 9.834, 23.89], [1.385, 8.542, 23.52], [4.883, 9.793, 21.939], [1.385, 1.823, 22.133], [8.173, 9.959, 19.848], [1.603, 4.549, 19.717], [4.884, 4.544, 21.938], [6.634, 2.141, 23.95], [6.634, 9.832, 23.895], [4.884, 8.539, 23.523], [1.165, 2.887, 18.646], [8.383, 1.822, 22.132], [3.133, 0.706, 22.424], [6.947, 7.226, 18.899], [1.383, 7.071, 22.132], [4.857, 9.78, 19.8], [10.133, 5.957, 22.424], [4.884, 3.29, 23.522], [3.939, 7.654, 16.12], [0.676, 5.621, 9.363], [0.918, 8.847, 19.604], [2.226, 9.279, 12.336], [4.57, 0.576, 18.246], [1.424, 0.503, 14.134], [9.065, 3.533, 11.83], [8.205, 5.666, 18.014], [8.654, 2.454, 14.121], [2.41, 5.289, 17.814], [10.025, 6.602, 15.066], [7.624, 4.769, 15.158], [7.262, 6.752, 12.979], [1.712, 7.731, 15.263], [3.882, 5.548, 12.773], [5.18, 5.914, 18.345], [6.426, 1.761, 17.312], [0.278, 5.009, 12.745]]}, "structure_after_r2SCAN": {"cell_angstrom": [10.5, 10.5, 29.0], "elements": "O O Si O O O O O O Si Si Si Si O O Si O Si O O O Si Si O O Si O O Si O O O O Si O Si Si O O Si O O O O O O O O Si O O O Si O O O O Si Si Si Si O Si Si O O O O O Si O O Hf O O Hf O Hf Hf O O O Hf Hf O O Hf O Hf O Hf O O O Hf O Hf O O O O O Hf O O O O O O O O O O O O O O O O Hf O O Hf Hf O O O Hf O O Hf Hf O O O Hf O O Hf Hf O Hf Hf Hf O Hg Ac O O O O O Hg O O O Hg Ac Hg O Ac Ac", "tags": "110010010100100011101110111010101001111001101001011001010110000100111010212121212121211122222212111112212222111211112111111211222211222212212122111111111111111111", "positions_angstrom": [[9.46, 2.143, 9.649], [4.273, 8.569, 9.671], [0.344, 5.976, 5.976], [9.718, 9.804, 5.165], [5.655, 5.218, 10.026], [4.152, 6.838, 7.663], [7.251, 0.693, 5.049], [10.502, 8.126, 11.7], [0.529, 8.757, 7.283], [7.072, 10.445, 11.096], [0.458, 9.596, 8.656], [3.5, 6.407, 6.236], [0.968, 1.76, 14.943], [6.832, 5.11, 6.526], [0.654, 3.058, 7.708], [5.507, 4.121, 6.395], [6.994, 10.439, 9.489], [9.742, 9.476, 11.202], [7.883, 5.836, 8.782], [6.113, 8.684, 7.669], [1.65, 2.492, 9.944], [5.522, 3.667, 9.506], [6.217, 4.011, 14.329], [4.323, 5.068, 5.779], [0.218, 0.212, 11.72], [1.695, 0.225, 12.472], [4.7, 7.516, 12.238], [5.189, 3.599, 7.903], [0.43, 2.091, 8.994], [5.562, 2.706, 5.523], [0.242, 2.731, 13.832], [8.28, 10.356, 7.252], [8.248, 9.51, 11.762], [6.818, 10.139, 7.936], [4.544, 0.043, 5.133], [2.852, 2.673, 11.024], [7.035, 6.119, 10.109], [5.68, 9.809, 11.585], [7.56, 1.414, 11.539], [5.759, 1.071, 5.686], [3.595, 9.379, 7.283], [6.518, 7.645, 10.266], [7.03, 3.118, 9.767], [9.48, 6.137, 6.906], [4.306, 2.897, 10.294], [8.721, 3.647, 7.256], [3.735, 7.748, 5.274], [1.56, 8.896, 9.693], [0.486, 8.895, 5.649], [2.038, 6.649, 11.388], [4.917, 4.156, 15.274], [1.92, 6.02, 6.454], [4.563, 8.34, 8.087], [2.467, 3.914, 11.965], [1.916, 9.595, 5.204], [5.888, 4.548, 12.854], [0.292, 7.362, 5.08], [5.216, 8.344, 10.989], [8.291, 2.636, 10.702], [8.717, 0.44, 5.781], [3.476, 9.358, 5.655], [0.119, 4.393, 5.498], [10.071, 3.192, 6.492], [1.591, 8.161, 11.17], [9.642, 1.796, 5.779], [0.574, 0.648, 8.279], [2.221, 2.501, 15.644], [2.757, 1.273, 11.87], [8.166, 5.941, 11.242], [8.234, 5.179, 7.393], [9.624, 9.451, 9.581], [5.866, 0.78, 7.282], [6.571, 6.064, 22.168], [5.859, 10.427, 15.592], [4.822, 7.177, 21.877], [3.482, 7.19, 17.961], [6.57, 4.691, 23.64], [4.83, 4.467, 19.445], [1.323, 3.4, 23.268], [3.151, 0.606, 20.125], [3.073, 4.691, 23.639], [6.438, 0.698, 19.997], [8.322, 8.65, 23.264], [2.868, 1.762, 18.536], [1.324, 9.905, 21.682], [1.379, 0.426, 18.017], [8.283, 4.538, 19.443], [8.924, 3.078, 18.305], [3.071, 6.064, 22.166], [3.071, 9.941, 23.64], [10.072, 0.817, 22.164], [10.072, 4.693, 23.641], [3.072, 2.25, 23.695], [6.572, 7.5, 23.693], [10.118, 1.505, 18.008], [1.323, 4.655, 21.684], [8.256, 6.391, 15.862], [10.172, 5.431, 19.923], [3.086, 5.929, 19.95], [6.808, 7.353, 14.644], [4.147, 3.279, 17.659], [8.32, 4.655, 21.685], [8.322, 3.4, 23.268], [3.276, 8.47, 19.491], [10.072, 2.252, 23.692], [3.071, 7.5, 23.691], [4.822, 1.929, 21.878], [10.072, 7.503, 23.692], [6.497, 3.441, 19.243], [10.299, 1.362, 15.962], [8.841, 8.28, 19.074], [8.32, 9.905, 21.68], [7.471, 8.019, 16.81], [9.91, 0.555, 19.942], [1.619, 7.874, 17.37], [3.112, 3.334, 19.915], [8.321, 7.18, 21.877], [5.232, 8.516, 17.883], [6.68, 5.847, 20.088], [5.706, 8.59, 15.875], [6.497, 8.716, 20.002], [8.313, 0.47, 17.81], [3.083, 4.26, 16.021], [6.571, 0.814, 22.168], [6.687, 2.429, 14.453], [2.201, 5.402, 14.56], [10.071, 9.943, 23.634], [1.323, 8.65, 23.264], [4.821, 9.902, 21.683], [1.323, 1.932, 21.877], [8.099, 10.052, 19.601], [1.529, 4.637, 19.466], [4.823, 4.653, 21.682], [6.573, 2.25, 23.694], [6.572, 9.941, 23.639], [4.822, 8.648, 23.266], [1.061, 2.979, 18.421], [8.322, 1.931, 21.876], [3.071, 0.814, 22.168], [6.863, 7.314, 18.64], [1.321, 7.18, 21.876], [4.766, 9.851, 19.543], [10.071, 6.065, 22.168], [4.823, 3.399, 23.266], [3.875, 7.628, 15.886], [0.813, 5.585, 9.307], [0.894, 8.941, 19.409], [2.271, 9.199, 12.269], [4.455, 0.621, 17.968], [1.49, 0.415, 14.084], [9.037, 3.535, 11.778], [8.129, 5.731, 17.807], [8.67, 2.38, 14.004], [2.35, 5.331, 17.572], [9.94, 6.558, 14.849], [7.528, 4.754, 15.002], [7.35, 6.731, 12.87], [1.64, 7.787, 15.075], [3.926, 5.516, 12.449], [5.146, 5.955, 18.078], [6.316, 1.859, 17.059], [0.292, 4.995, 12.762]]}, "run_times": ["melt and quench of 2 cells with the learned potential PET-MAD, 64 runs (162 atoms): 2,187 to 12,971 s each on 4 vCPUs (AMD EPYC, Intel Xeon).", "r²SCAN relaxation, 117 runs (162 atoms): 395 to 4,771 s each on 16 vCPUs (AMD EPYC, Intel Xeon).", "HSE06 single point (162 atoms): 1,364 s on 16 vCPUs (AMD EPYC)."]}